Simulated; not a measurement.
{"formula": "ScHfCoSi2", "space_group": "C2/m", "property": "relaxed structure and formation energy", "method": {"name": "r²SCAN", "program": "dft", "known_error": "On magnetic metals in our tests, it missed measured formation enthalpies by 0.08 eV per atom and volumes by 2% on average. Its competing phases and elements may have used any of our builds. Put on one zero, their energies agreed within 0.13 meV per atom in nine of ten, but about one magnetic run in fifty ended in another state."}, "notes": ["A learned potential took the relaxation's first steps, and DFT finished it. No distortion of lower symmetry was looked for, except any that an order of spins or orbitals brings, so the crystal may be unstable against one.", "The values with spin–orbit coupling rest on a further run, with no atom moved and the spins started along c. All the others leave it out.", "The hull is built from a list of measured and predicted phases of these elements, in the same method. Most of those were relaxed by a learned potential and then loosely by DFT, which in a few left the potential's cell as it was.", "In our tests the cohesive energies of 22 transition metals missed by 0.4 eV per atom on average, and a compound carries its elements' errors in proportion.", "The states at the Fermi level are averaged over about 0.1 eV.", "A label such as Si1 counts that element's sites, in the structure's order.", "Our list of phases has no other structure of this formula, so none was compared.", "r²SCAN puts the magnetic metals Cr, Fe and Co too low in energy beside many of their compounds, so one that has been made can seem unstable, most of all where that element is among its competing phases. In our tests, the formation energies of CoSb, Co₂P, Zr₂Co, HfCo₂, FeGe, FeSi and Cr₃Si lay about 0.1 to 0.2 eV per atom above measured ones, but those of Pt's alloys with Cr or Fe (CrPt₃, FePt, FePt₃ and Fe₃Pt) lay about as far below.", "r²SCAN can give a metal moments that are too large, or that the real one lacks, and can choose the wrong order."], "caution": "Some of these results are doubtful; see the notes after them.", "structure": {"cell": {"a": 9.734, "b": 3.902, "c": 9.353, "beta": 118.64}, "sites": [["Sc", "4i", 0.0022, 0, 0.1739], ["Hf", "4i", 0.1852, 0, 0.5993], ["Co", "4i", 0.2757, 0, 0.1285], ["Si", "4i", 0.3533, 0, 0.9304], ["Si", "4i", 0.4869, 0, 0.6246]], "relaxed_in": "r²SCAN", "before_relaxation": {"source": "a guess, made by putting other elements into a known structure and scaling its cell", "space_group": "C2/m", "cell": {"a": 9.799, "b": 3.887, "c": 9.343, "beta": 118.48}, "sites": [["Sc", "4i", 0.0009, 0, 0.1724], ["Hf", "4i", 0.1853, 0, 0.6007], ["Co", "4i", 0.2754, 0, 0.1249], ["Si", "4i", 0.3553, 0, 0.9301], ["Si", "4i", 0.4871, 0, 0.6255]]}}, "values": {"formation_energy_eV_per_atom": -0.829, "energy_above_hull_meV_per_atom": 3, "cohesive_energy_eV_per_atom": 5.72, "band_gap_eV": 0.0, "states_at_fermi_level_per_eV_per_atom": 0.41, "unenhanced_sommerfeld_coefficient_mJ_per_K2_per_mol_of_atoms": 0.96, "density_g_per_cm3": 7.21, "volume_Å3_per_atom": 15.59, "magnetic_order": "ferromagnetic", "kind_of_order_is_decided_in_this_method": false, "net_moment_μB_per_formula_unit": 0.54, "formation_energy_with_spin_orbit_eV_per_atom": -0.829, "band_gap_with_spin_orbit_eV": 0.0, "states_at_fermi_level_with_spin_orbit_per_eV_per_atom": 0.41, "dimensions_of_bonding": 3, "is_polar": false, "nearest_neighbours_Å": {"Co–Si": 2.24, "Sc–Si": 2.68, "Hf–Si": 2.72}, "neighbours": {"Sc": "7 Si at 2.68 to 3.11 Å, 4 Co (3 at 2.82 and 1 at 2.89 Å), 1 Sc at 3.23 Å and 4 Hf (2 at 3.37, 1 at 3.40 and 1 at 3.49 Å)", "Hf": "6 Si (1 at 2.72, 2 at 2.76 and 3 at 2.83 Å), 2 Co at 3.08 Å, 3 Hf (1 at 3.17 and 2 at 3.33 Å) and 4 Sc (2 at 3.37, 1 at 3.40 and 1 at 3.49 Å)", "Co": "4 Si (2 at 2.24, 1 at 2.31 and 1 at 2.36 Å), 4 Sc (3 at 2.82 and 1 at 2.89 Å), 2 Co at 2.95 Å and 2 Hf at 3.08 Å", "Si1": "3 Co (2 at 2.24 and 1 at 2.31 Å), 1 Si at 2.51 Å, 1 Hf at 2.72 Å and 4 Sc (2 at 2.82 and 2 at 2.84 Å)", "Si2": "1 Co at 2.36 Å, 1 Si at 2.46 Å, 2 Sc at 2.68 Å and 5 Hf (2 at 2.76 and 3 at 2.83 Å)"}, "lowest_mixture_of_other_formulas": [{"formula": "Sc3CoSi3", "space_group": "C2/m", "share_of_atoms": 0.467, "formation_energy_eV_per_atom": -0.837, "structure_is_by_analogy": true}, {"formula": "Hf2CoSi2", "space_group": "C2/m", "share_of_atoms": 0.333, "formation_energy_eV_per_atom": -0.841, "structure_is_by_analogy": true}, {"formula": "HfCoSi", "space_group": "Pnma", "share_of_atoms": 0.2, "formation_energy_eV_per_atom": -0.804, "structure_is_from": "the Materials Project"}], "energy_above_that_mixture_meV_per_atom": 3}, "notes_on_the_results": {"notes": ["The formation energy is relative to hcp Sc (ferromagnetic in r²SCAN, unlike the real metal; the moments lower that metal by about 40 meV per Sc atom), hcp Hf, ferromagnetic fcc Co (lower in r²SCAN than its usual form) and diamond Si.", "The magnetic order is undecided, since the lowest states are too close to rank with confidence."]}, "run_times": {"relaxation_and_ground_state": ["The learned potential PET-OMat, first guess at the structure, which DFT may not use (10 atoms): 9 s on 4 vCPUs (AMD EPYC).", "r²SCAN single point, 2 runs (10 atoms): 14 s (240 k-points, light settings) and 16 s (72 k-points, spin-polarised) on 4 vCPUs (AMD EPYC).", "r²SCAN single point, 17 runs (spin-polarised): from 6 s (10 atoms, 240 k-points, light settings) to 3.0 min (40 atoms, 240 k-points) on 16 vCPUs (AMD EPYC), summing to 12 min.", "r²SCAN relaxation, 4 runs (spin-polarised): from 22 s (10 atoms, 288 k-points, 6 steps) to 1.8 min (40 atoms, 64 k-points, 5 steps) on 16 vCPUs (AMD EPYC), summing to 4.9 min.", "r²SCAN single point, 4 runs (spin-polarised, light settings): from 61 s to 2.5 min (both of those: 20 atoms, 120 k-points) on 16 vCPUs (AMD EPYC), summing to 6.1 min.", "r²SCAN single point with band energies (10 atoms, 960 k-points, bands at 432 k-points, spin-polarised): 44 s on 16 vCPUs (AMD EPYC).", "r²SCAN single point with density of states (10 atoms, 144 k-points, 1,152-point k-mesh for the density of states, spin-polarised): 15 s on 16 vCPUs (AMD EPYC).", "r²SCAN+SOC single point with density of states (10 atoms, 144 k-points, 1,152-point k-mesh for the density of states): 67 s on 16 vCPUs (AMD EPYC).", "Together these used 6.7 vCPU-hours."]}}